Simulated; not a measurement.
{"formula": "Sr3Au3Ga8", "space_group": "C2/m", "property": "Bader charges", "method": {"name": "r²SCAN, with Bader's analysis of the density", "program": "our DFT code", "known_error": "In our tests on over 100 crystals, our DFT code's and VASP's mean charges of an element differed by 0.01 e in the median, and by about 0.3 e at most, in perchlorates, where our DFT code's match a calculation with all the electrons."}, "notes": ["Sites are numbered by element in the order of the structure's list, and are given only where an element's atoms differ by 0.05 e or more.", "A Bader charge is not an oxidation state: in a salt it's usually smaller, and in an alloy it also counts how the atoms share the space.", "Our own script averages the atoms' charges, and gives any maximum of the density on a bond between two like atoms of a non-metal or metalloid to those atoms.", "Electrons between the atoms, as in an electride, count as an atom's unless the density has a maximum there.", "The values leave out spin–orbit coupling."], "structure": {"cell": {"a": 16.354, "b": 4.497, "c": 9.762, "beta": 125.86}, "sites": [["Sr", "2a", 0, 0, 0], ["Sr", "4i", 0.2987, 0, 0.2971], ["Au", "2c", 0, 0, 0.5], ["Au", "4i", 0.3475, 0, 0.9883], ["Ga", "4i", 0.1454, 0, 0.8666], ["Ga", "4i", 0.1443, 0, 0.426], ["Ga", "4i", 0.339, 0, 0.7053], ["Ga", "4i", 0.4979, 0, 0.6902]], "relaxed_in": "r²SCAN", "starting_structure": "a calculated one from the Alexandria database"}, "values": {"mean_charges_e": {"Sr": 1.36, "Au": -1.15, "Ga": -0.08}, "charges_of_unlike_sites_e": {"Sr1": 1.39, "Sr2": 1.34, "Au1": -1.01, "Au2": -1.22, "Ga1": 0.13, "Ga2": -0.26, "Ga3": -0.3, "Ga4": 0.1}, "mean_basin_volumes_Å3": {"Sr": 18.0, "Au": 27.0, "Ga": 19.5}}, "ground_state": {"method": "r²SCAN", "program": "our DFT code", "energy_above_hull_meV_per_atom": 94, "magnetic_order": "none"}, "run_times": {"this_property": ["Our DFT code, r²SCAN single point with Bader charges (14 atoms, 324 k-points): 16 s on 16 vCPUs (AMD EPYC)."]}}